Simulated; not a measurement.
{"material": "amorphous B₀.₉Si₀.₁O₁.₅₅ on Ge₇Sn", "family": "amorphous insulators on silicon, germanium and other cubic channels", "design": {"channel": "Ge7Sn", "host": "B", "guest": "Si", "share": 0.1, "nitrogen": 0}, "what": "one periodic stack of amorphous B₀.₉Si₀.₁O₁.₅₅ and Ge₇Sn(001), with two interfaces", "formula": "Sn12B58Ge76O115Si6", "method": "A stack is periodic, with two abrupt interfaces on Ge₇Sn(001), and has no native oxide, interlayer, hydrogen or fixed charge. The insulator has just enough extra anions to take the electrons of the faces' cut bonds. The channel is an unstrained, ordered cell of eight atoms, and not a random alloy. The insulator was melted and quenched between the faces by the learned potential PET-MAD, with every mass set to 25 u, under restraints that keep the channel whole, its back bonds free of anions, the anions apart and the film unpolarised. Then r²SCAN relaxed it for up to about eight steps at one k-point, with the channel's inner planes held, and lined up the two sides by the potentials at their atoms. The insulator's edges are medians over 6 cells of the glass alone, which PET-MAD quenched and r²SCAN relaxed. They are from PBE0 with 1/ε∞ of exact exchange, in one snapshot of PET-MAD's zero-point and 300 K vibrations. The channel's edges are HSE06's at r²SCAN's lattice, with the valence edge raised as spin–orbit coupling raises r²SCAN's. The code is our DFT code, but for the channel's lattice and spin–orbit shift and the glass's ε∞, which are VASP's.", "check_against_measurements": {"summary": "This method failed its check, against internal photoemission from one group on 12 channels and photoemission from seven groups on silicon. Between channels, a change in the insulator's conduction edge over the channel's valence edge was 0.68 eV off (root mean square), where 0.5 was allowed and predicting no change gives 0.70. A change of insulator was 0.69 eV off for electrons, against 0.64, and 0.87 for holes, against 0.92. Without silica, both were about twice as far off as predicting no change. Against internal photoemission, the conduction edges of insulators other than silica lay 0.5 eV too low on silicon, on average, and 0.5 eV too high on germanium. Barriers for holes were 0.7 eV too high on average, and Al₂O₃'s and HfO₂'s on silicon 0.9 to 2.3 eV too high. Nine of the alloy channels weren't compared, SiGe among them. The channel's gap, which the barrier for electrons subtracts, is unchecked, as are the density, the permittivity and the bonds.", "properties": {}}, "caveats": ["The potential feels no long-range field, and it sets where the ions near the interface end up, and so the interface's dipole. Melting eight pairs again in r²SCAN moved their mean barriers by up to 0.7 eV, and the standard errors leave that out.", "A stack has a gap if r²SCAN gives it over 0.3 eV at its one k-point. The others are averaged in, and the mean is unsound if they are the majority.", "By our own rule, a cell is partly crystallised if its cations' strongest Bragg peak is over half a perfect crystal's. Glassy ones have 0.15 to 0.4 of it, and some lie between.", "The hybrid's gaps of these glasses can miss those of real films by about 2 eV either way. Silica's is 9.9 eV against a measured 8.9 (Afanas'ev and Stesmans, 2000)."], "caution": "Some of these results are doubtful; see the notes after them.", "this_stack": {"electron_barrier_ev": 4.93, "hole_barrier_ev": 5.702, "r2scan_gap_at_one_k_point_ev": 0.603}, "mean_of_all_stacks": {"electron_barrier_ev": 4.95, "hole_barrier_ev": 5.682, "percent_with_a_gap": 90.0}, "partly_crystallised": false, "strongest_bragg_peak_of_the_cations": 0.124, "mean_atom_of_the_channel_faces": {"bonds_to_insulator_anions": 1.938, "bonds_to_insulator_cations": 0.0, "bonds_along_the_face": 0.0, "share_with_under_four_bonds": 0.188}, "largest_force_left_ev_angstrom": 0.3, "quench_ps": 13.8, "structure_from_learned_potential": {"lattice_angstrom": [[11.592, 0.0, 0.0], [0.0, 11.592, 0.0], [0.0, 0.0, 34.058]], "sites_fractional": [["Ge", 0.0196, 0.9642, 0.4298], ["Ge", 0.1988, 0.1967, 0.4362], ["Ge", 0.002, 0.4578, 0.4281], ["Ge", 0.249, 0.7402, 0.4303], ["Ge", 0.5241, 0.0184, 0.4147], ["Ge", 0.7263, 0.2214, 0.4301], ["Ge", 0.5693, 0.5058, 0.4397], ["Ge", 0.7144, 0.7386, 0.4193], ["Ge", 0.146, 0.3604, 0.3856], ["Sn", 0.3563, 0.1345, 0.3838], ["Ge", 0.137, 0.8636, 0.3811], ["Sn", 0.3951, 0.6198, 0.3872], ["Ge", 0.629, 0.3687, 0.3853], ["Sn", 0.8923, 0.1228, 0.3899], ["Ge", 0.6322, 0.881, 0.3753], ["Sn", 0.8808, 0.6146, 0.3885], ["Ge", 0.0092, 0.256, 0.342], ["Ge", 0.2468, 0.994, 0.3388], ["Ge", 0.0014, 0.7471, 0.3416], ["Ge", 0.2507, 0.497, 0.3419], ["Ge", 0.4998, 0.2545, 0.3413], ["Ge", 0.7609, 0.0051, 0.3397], ["Ge", 0.5025, 0.7561, 0.3385], ["Ge", 0.7483, 0.4962, 0.3417], ["Ge", 0.125, 0.125, 0.2992], ["Ge", 0.375, 0.375, 0.2992], ["Ge", 0.125, 0.625, 0.2992], ["Ge", 0.375, 0.875, 0.2992], ["Ge", 0.625, 0.125, 0.2992], ["Ge", 0.875, 0.375, 0.2992], ["Ge", 0.625, 0.625, 0.2992], ["Ge", 0.875, 0.875, 0.2992], ["Ge", 0.0041, 0.9959, 0.2581], ["Ge", 0.2459, 0.2541, 0.2581], ["Ge", 0.0041, 0.4959, 0.2581], ["Ge", 0.2459, 0.7541, 0.2581], ["Ge", 0.5041, 0.9959, 0.2581], ["Ge", 0.7459, 0.2541, 0.2581], ["Ge", 0.5041, 0.4959, 0.2581], ["Ge", 0.7459, 0.7541, 0.2581], ["Ge", 0.125, 0.375, 0.2141], ["Sn", 0.375, 0.125, 0.2141], ["Ge", 0.125, 0.875, 0.2141], ["Sn", 0.375, 0.625, 0.2141], ["Ge", 0.625, 0.375, 0.2141], ["Sn", 0.875, 0.125, 0.2141], ["Ge", 0.625, 0.875, 0.2141], ["Sn", 0.875, 0.625, 0.2141], ["Ge", 0.0041, 0.2541, 0.1702], ["Ge", 0.2459, 0.9959, 0.1702], ["Ge", 0.0041, 0.7541, 0.1702], ["Ge", 0.2459, 0.4959, 0.1702], ["Ge", 0.5041, 0.2541, 0.1702], ["Ge", 0.7459, 0.9959, 0.1702], ["Ge", 0.5041, 0.7541, 0.1702], ["Ge", 0.7459, 0.4959, 0.1702], ["Ge", 0.125, 0.125, 0.129], ["Ge", 0.375, 0.375, 0.129], ["Ge", 0.125, 0.625, 0.129], ["Ge", 0.375, 0.875, 0.129], ["Ge", 0.625, 0.125, 0.129], ["Ge", 0.875, 0.375, 0.129], ["Ge", 0.625, 0.625, 0.129], ["Ge", 0.875, 0.875, 0.129], ["Ge", 0.0066, 0.9938, 0.0854], ["Ge", 0.24, 0.2617, 0.0868], ["Ge", 0.9975, 0.502, 0.0867], ["Ge", 0.2511, 0.7467, 0.0883], ["Ge", 0.4975, 0.0069, 0.0879], ["Ge", 0.7579, 0.2435, 0.0873], ["Ge", 0.5042, 0.4962, 0.0867], ["Ge", 0.7386, 0.7624, 0.0883], ["Ge", 0.1334, 0.3973, 0.0428], ["Sn", 0.3583, 0.1258, 0.0402], ["Ge", 0.1377, 0.8698, 0.044], ["Sn", 0.3451, 0.5915, 0.0422], ["Ge", 0.6515, 0.3842, 0.0475], ["Sn", 0.8831, 0.1219, 0.0383], ["Ge", 0.6071, 0.8765, 0.0466], ["Sn", 0.8766, 0.6482, 0.0439], ["Ge", 0.0417, 0.2463, 0.9996], ["Ge", 0.2784, 0.9569, 0.9966], ["Ge", 0.0372, 0.736, 0.9995], ["Ge", 0.2172, 0.5055, 0.9776], ["Ge", 0.5284, 0.3204, 0.9926], ["Ge", 0.7301, 0.9884, 0.0016], ["Ge", 0.4676, 0.7542, 0.009], ["Ge", 0.7649, 0.5076, 0.9989], ["B", 0.8951, 0.1152, 0.6674], ["B", 0.3639, 0.7584, 0.577], ["O", 0.2807, 0.3882, 0.7135], ["O", 0.4541, 0.1466, 0.5248], ["O", 0.6451, 0.2322, 0.7933], ["O", 0.8626, 0.658, 0.6213], ["O", 0.8285, 0.3577, 0.9077], ["B", 0.6536, 0.5894, 0.5707], ["O", 0.3565, 0.9104, 0.7456], ["B", 0.9025, 0.2344, 0.7932], ["B", 0.8926, 0.9151, 0.6759], ["O", 0.7996, 0.9094, 0.6509], ["O", 0.6574, 0.0671, 0.9639], ["B", 0.8362, 0.8777, 0.5461], ["O", 0.8772, 0.8848, 0.5084], ["Si", 0.6673, 0.1129, 0.9192], ["O", 0.4808, 0.3559, 0.7201], ["B", 0.9014, 0.0572, 0.9068], ["B", 0.5288, 0.0193, 0.8576], ["O", 0.1317, 0.6351, 0.979], ["B", 0.0168, 0.1545, 0.8526], ["O", 0.6442, 0.6431, 0.7689], ["B", 0.1442, 0.5373, 0.6029], ["B", 0.5363, 0.2679, 0.6201], ["O", 0.5466, 0.5131, 0.8424], ["O", 0.316, 0.2381, 0.4683], ["B", 0.9645, 0.6045, 0.6275], ["O", 0.9062, 0.3143, 0.5867], ["O", 0.4985, 0.8074, 0.7096], ["O", 0.5392, 0.6837, 0.9696], ["O", 0.2157, 0.0617, 0.7532], ["Si", 0.1778, 0.147, 0.5535], ["O", 0.4765, 0.2962, 0.6535], ["B", 0.5508, 0.6877, 0.7872], ["B", 0.2024, 0.744, 0.7162], ["B", 0.52, 0.9293, 0.493], ["B", 0.9292, 0.5933, 0.7625], ["B", 0.386, 0.8283, 0.7182], ["B", 0.975, 0.2579, 0.5606], ["Si", 0.8626, 0.3266, 0.4929], ["O", 0.5845, 0.6484, 0.4201], ["O", 0.6398, 0.5235, 0.5378], ["O", 0.102, 0.7588, 0.6961], ["B", 0.171, 0.3442, 0.7128], ["O", 0.942, 0.1909, 0.6414], ["O", 0.5654, 0.0584, 0.8935], ["B", 0.9727, 0.4339, 0.8089], ["B", 0.827, 0.7145, 0.5884], ["B", 0.4035, 0.2991, 0.8569], ["O", 0.9922, 0.0862, 0.8842], ["O", 0.2469, 0.0105, 0.9487], ["O", 0.1409, 0.0865, 0.5117], ["O", 0.6106, 0.1257, 0.4362], ["B", 0.4849, 0.4876, 0.8762], ["O", 0.4838, 0.2827, 0.8285], ["O", 0.4754, 0.4545, 0.9742], ["O", 0.4561, 0.8631, 0.5183], ["O", 0.956, 0.2628, 0.5208], ["O", 0.4335, 0.7045, 0.6023], ["O", 0.6413, 0.993, 0.6849], ["O", 0.7529, 0.9505, 0.5593], ["O", 0.7903, 0.0874, 0.8979], ["O", 0.1613, 0.4762, 0.637], ["O", 0.5032, 0.5602, 0.9069], ["B", 0.2546, 0.9539, 0.7607], ["B", 0.3682, 0.6534, 0.8127], ["O", 0.5388, 0.0829, 0.8242], ["B", 0.6878, 0.9056, 0.6633], ["O", 0.9368, 0.1679, 0.824], ["B", 0.8387, 0.8458, 0.4732], ["O", 0.4786, 0.2222, 0.5888], ["O", 0.3021, 0.7713, 0.6974], ["O", 0.7307, 0.6788, 0.5685], ["O", 0.6774, 0.3739, 0.8635], ["O", 0.8902, 0.4423, 0.9787], ["O", 0.4807, 0.9377, 0.4557], ["O", 0.2882, 0.4999, 0.5092], ["B", 0.9949, 0.7539, 0.7137], ["O", 0.4786, 0.9138, 0.8565], ["O", 0.6536, 0.2541, 0.9191], ["B", 0.1786, 0.6223, 0.8353], ["O", 0.105, 0.9251, 0.4714], ["B", 0.5116, 0.6401, 0.6223], ["B", 0.1056, 0.5993, 0.4809], ["B", 0.7077, 0.343, 0.6493], ["O", 0.6913, 0.4949, 0.4701], ["O", 0.684, 0.5188, 0.9543], ["O", 0.2062, 0.7086, 0.7549], ["O", 0.8963, 0.8709, 0.4388], ["O", 0.2384, 0.0462, 0.5796], ["O", 0.5963, 0.0689, 0.5679], ["O", 0.563, 0.7869, 0.8091], ["B", 0.0459, 0.4896, 0.8754], ["O", 0.6471, 0.3782, 0.6815], ["O", 0.9939, 0.4194, 0.8482], ["O", 0.8281, 0.1863, 0.7665], ["O", 0.045, 0.5998, 0.5979], ["O", 0.4459, 0.6338, 0.7834], ["O", 0.8869, 0.8042, 0.5723], ["B", 0.5107, 0.1459, 0.5604], ["O", 0.0655, 0.1962, 0.5747], ["O", 0.9946, 0.2706, 0.9506], ["B", 0.2467, 0.934, 0.5674], ["O", 0.9269, 0.9949, 0.9397], ["O", 0.9383, 0.3441, 0.7862], ["B", 0.0788, 0.4795, 0.6663], ["O", 0.8095, 0.8726, 0.9792], ["O", 0.3835, 0.855, 0.9822], ["B", 0.2201, 0.5603, 0.5351], ["O", 0.409, 0.3982, 0.8794], ["O", 0.9899, 0.5392, 0.7919], ["O", 0.3497, 0.2133, 0.7418], ["O", 0.5871, 0.5694, 0.6031], ["O", 0.1262, 0.1987, 0.85], ["O", 0.4446, 0.3684, 0.5107], ["O", 0.0449, 0.5, 0.4759], ["O", 0.7219, 0.4837, 0.8068], ["O", 0.6221, 0.9739, 0.5058], ["B", 0.7203, 0.3306, 0.897], ["O", 0.5098, 0.6496, 0.6626], ["Si", 0.9313, 0.3879, 0.9371], ["O", 0.4481, 0.535, 0.4699], ["O", 0.3447, 0.7134, 0.5397], ["O", 0.1364, 0.628, 0.5183], ["O", 0.1271, 0.6603, 0.4468], ["O", 0.1256, 0.5699, 0.8662], ["O", 0.2814, 0.5779, 0.8213], ["O", 0.2623, 0.2531, 0.5436], ["Si", 0.3675, 0.2514, 0.5121], ["B", 0.6559, 0.9972, 0.5435], ["B", 0.2127, 0.1992, 0.8776], ["B", 0.5418, 0.7556, 0.6765], ["B", 0.5344, 0.3454, 0.685], ["O", 0.4096, 0.2325, 0.996], ["B", 0.2396, 0.1693, 0.7409], ["O", 0.9805, 0.685, 0.7453], ["O", 0.6558, 0.1265, 0.7351], ["O", 0.3774, 0.7511, 0.8356], ["O", 0.1371, 0.7235, 0.8207], ["B", 0.1747, 0.7735, 0.7868], ["O", 0.0201, 0.4736, 0.9145], ["O", 0.6527, 0.2882, 0.6183], ["Si", 0.5484, 0.5565, 0.9515], ["O", 0.954, 0.0156, 0.6772], ["O", 0.2255, 0.5328, 0.5742], ["O", 0.1572, 0.1523, 0.9856], ["O", 0.083, 0.408, 0.6977], ["B", 0.5539, 0.197, 0.8151], ["O", 0.3113, 0.8588, 0.5887], ["B", 0.1443, 0.9704, 0.5055], ["O", 0.3207, 0.2194, 0.8631], ["B", 0.8909, 0.2866, 0.6255], ["B", 0.4735, 0.82, 0.8331], ["O", 0.9119, 0.3466, 0.4479], ["O", 0.9102, 0.823, 0.6999], ["O", 0.6242, 0.8106, 0.6544], ["O", 0.9854, 0.5516, 0.6628], ["O", 0.1495, 0.2356, 0.7271], ["B", 0.1974, 0.1175, 0.949], ["O", 0.8197, 0.5633, 0.7526], ["O", 0.8175, 0.4367, 0.5183], ["O", 0.7419, 0.7781, 0.4694], ["B", 0.7251, 0.5622, 0.7763], ["B", 0.9078, 0.8917, 0.9577], ["B", 0.3699, 0.7855, 0.5088], ["O", 0.3203, 0.7796, 0.4732], ["O", 0.8232, 0.3579, 0.6475], ["B", 0.7114, 0.1815, 0.765], ["B", 0.3702, 0.3198, 0.7256], ["O", 0.1832, 0.891, 0.7848], ["O", 0.9922, 0.8104, 0.9565], ["O", 0.1941, 0.8987, 0.5329], ["B", 0.6986, 0.0845, 0.701], ["O", 0.7883, 0.1382, 0.6824], ["B", 0.3955, 0.4691, 0.4981], ["B", 0.6491, 0.4575, 0.8367], ["O", 0.1943, 0.1853, 0.9167], ["O", 0.7528, 0.2447, 0.4811], ["B", 0.7147, 0.488, 0.5094]]}, "structure_after_r2scan": {"lattice_angstrom": [[11.592, 0.0, 0.0], [0.0, 11.592, 0.0], [0.0, 0.0, 34.058]], "sites_fractional": [["Ge", 0.0014, 0.9646, 0.4307], ["Ge", 0.194, 0.202, 0.4362], ["Ge", 0.9918, 0.4693, 0.4282], ["Ge", 0.2381, 0.7589, 0.4328], ["Ge", 0.5186, 0.0176, 0.4154], ["Ge", 0.7198, 0.2205, 0.4299], ["Ge", 0.5649, 0.4936, 0.4364], ["Ge", 0.6998, 0.7337, 0.4183], ["Ge", 0.1416, 0.3687, 0.3889], ["Sn", 0.3518, 0.1336, 0.385], ["Ge", 0.1286, 0.8733, 0.3816], ["Sn", 0.3809, 0.6442, 0.388], ["Ge", 0.6293, 0.3636, 0.3831], ["Sn", 0.8891, 0.1275, 0.3902], ["Ge", 0.6292, 0.885, 0.3757], ["Sn", 0.8718, 0.6191, 0.3878], ["Ge", 0.0114, 0.2599, 0.3426], ["Ge", 0.2468, 0.9953, 0.3384], ["Ge", 0.0009, 0.7481, 0.3413], ["Ge", 0.2507, 0.498, 0.3434], ["Ge", 0.4958, 0.2494, 0.3408], ["Ge", 0.7612, 0.0062, 0.3396], ["Ge", 0.5044, 0.7592, 0.3378], ["Ge", 0.7469, 0.4946, 0.3406], ["Ge", 0.125, 0.125, 0.2992], ["Ge", 0.375, 0.375, 0.2992], ["Ge", 0.125, 0.625, 0.2992], ["Ge", 0.375, 0.875, 0.2992], ["Ge", 0.625, 0.125, 0.2992], ["Ge", 0.875, 0.375, 0.2992], ["Ge", 0.625, 0.625, 0.2992], ["Ge", 0.875, 0.875, 0.2992], ["Ge", 0.0041, 0.9959, 0.2581], ["Ge", 0.2459, 0.2541, 0.2581], ["Ge", 0.0041, 0.4959, 0.2581], ["Ge", 0.2459, 0.7541, 0.2581], ["Ge", 0.5041, 0.9959, 0.2581], ["Ge", 0.7459, 0.2541, 0.2581], ["Ge", 0.5041, 0.4959, 0.2581], ["Ge", 0.7459, 0.7541, 0.2581], ["Ge", 0.125, 0.375, 0.2141], ["Sn", 0.375, 0.125, 0.2141], ["Ge", 0.125, 0.875, 0.2141], ["Sn", 0.375, 0.625, 0.2141], ["Ge", 0.625, 0.375, 0.2141], ["Sn", 0.875, 0.125, 0.2141], ["Ge", 0.625, 0.875, 0.2141], ["Sn", 0.875, 0.625, 0.2141], ["Ge", 0.0041, 0.2541, 0.1702], ["Ge", 0.2459, 0.9959, 0.1702], ["Ge", 0.0041, 0.7541, 0.1702], ["Ge", 0.2459, 0.4959, 0.1702], ["Ge", 0.5041, 0.2541, 0.1702], ["Ge", 0.7459, 0.9959, 0.1702], ["Ge", 0.5041, 0.7541, 0.1702], ["Ge", 0.7459, 0.4959, 0.1702], ["Ge", 0.125, 0.125, 0.129], ["Ge", 0.375, 0.375, 0.129], ["Ge", 0.125, 0.625, 0.129], ["Ge", 0.375, 0.875, 0.129], ["Ge", 0.625, 0.125, 0.129], ["Ge", 0.875, 0.375, 0.129], ["Ge", 0.625, 0.625, 0.129], ["Ge", 0.875, 0.875, 0.129], ["Ge", 0.0047, 0.9965, 0.0851], ["Ge", 0.2413, 0.2597, 0.0872], ["Ge", 0.9988, 0.499, 0.0864], ["Ge", 0.2515, 0.7462, 0.0892], ["Ge", 0.4991, 0.0056, 0.0879], ["Ge", 0.7599, 0.2412, 0.0879], ["Ge", 0.5015, 0.4995, 0.0886], ["Ge", 0.7395, 0.7627, 0.0884], ["Ge", 0.1398, 0.3978, 0.0437], ["Sn", 0.3576, 0.1213, 0.0414], ["Ge", 0.1352, 0.867, 0.0458], ["Sn", 0.3478, 0.5948, 0.043], ["Ge", 0.6494, 0.3866, 0.0519], ["Sn", 0.8858, 0.1281, 0.0354], ["Ge", 0.6115, 0.8787, 0.0458], ["Sn", 0.875, 0.6458, 0.0437], ["Ge", 0.0506, 0.2536, 0.9996], ["Ge", 0.2778, 0.9513, 0.9994], ["Ge", 0.0355, 0.7353, 0.0013], ["Ge", 0.2199, 0.5089, 0.9814], ["Ge", 0.5198, 0.3266, 0.0009], ["Ge", 0.7316, 0.9934, 0.0008], ["Ge", 0.4729, 0.7538, 0.0106], ["Ge", 0.761, 0.503, 0.0013], ["B", 0.8646, 0.0745, 0.6635], ["B", 0.3324, 0.7724, 0.5821], ["O", 0.2712, 0.4094, 0.7123], ["O", 0.4553, 0.1734, 0.5267], ["O", 0.6625, 0.2092, 0.7996], ["O", 0.8385, 0.6244, 0.6117], ["O", 0.8223, 0.3046, 0.9205], ["B", 0.6067, 0.588, 0.5754], ["O", 0.358, 0.9169, 0.7557], ["B", 0.9074, 0.2191, 0.7933], ["B", 0.8565, 0.8726, 0.6712], ["O", 0.7537, 0.872, 0.651], ["O", 0.6637, 0.0695, 0.9612], ["B", 0.8071, 0.874, 0.546], ["O", 0.8483, 0.8884, 0.5086], ["Si", 0.6687, 0.0906, 0.9142], ["O", 0.4741, 0.3943, 0.7212], ["B", 0.904, 0.0522, 0.9072], ["B", 0.527, 0.9915, 0.8566], ["O", 0.1217, 0.6287, 0.9806], ["B", 0.0248, 0.153, 0.8544], ["O", 0.6005, 0.5912, 0.7684], ["B", 0.1326, 0.5286, 0.5948], ["B", 0.5261, 0.2852, 0.6233], ["O", 0.5566, 0.4966, 0.8449], ["O", 0.3164, 0.2409, 0.4678], ["B", 0.9448, 0.5792, 0.6174], ["O", 0.8771, 0.2974, 0.5888], ["O", 0.4668, 0.7788, 0.7187], ["O", 0.5405, 0.6802, 0.9706], ["O", 0.2398, 0.0867, 0.7605], ["Si", 0.1653, 0.1668, 0.5532], ["O", 0.4682, 0.3221, 0.6562], ["B", 0.5145, 0.6421, 0.7889], ["B", 0.1756, 0.7788, 0.7164], ["B", 0.5064, 0.9417, 0.4953], ["B", 0.9111, 0.5795, 0.7572], ["B", 0.3682, 0.8393, 0.7258], ["B", 0.9571, 0.2652, 0.5616], ["Si", 0.8478, 0.3367, 0.4932], ["O", 0.5705, 0.6394, 0.4181], ["O", 0.6196, 0.5126, 0.5451], ["O", 0.0843, 0.7636, 0.692], ["B", 0.1691, 0.3501, 0.709], ["O", 0.9068, 0.1472, 0.6355], ["O", 0.5712, 0.0138, 0.893], ["B", 0.9537, 0.4274, 0.8077], ["B", 0.7883, 0.6991, 0.5859], ["B", 0.4144, 0.2885, 0.8595], ["O", 0.9957, 0.0962, 0.888], ["O", 0.2428, 0.0015, 0.9515], ["O", 0.1188, 0.1019, 0.5135], ["O", 0.6057, 0.1245, 0.4372], ["B", 0.4907, 0.478, 0.8779], ["O", 0.5041, 0.2696, 0.8346], ["O", 0.4753, 0.4513, 0.9755], ["O", 0.4297, 0.8939, 0.5216], ["O", 0.9399, 0.2743, 0.5221], ["O", 0.3748, 0.7091, 0.612], ["O", 0.6188, 0.963, 0.6939], ["O", 0.7348, 0.953, 0.5626], ["O", 0.7929, 0.0606, 0.8944], ["O", 0.1543, 0.4727, 0.6297], ["O", 0.5058, 0.5536, 0.908], ["B", 0.2624, 0.9761, 0.7697], ["B", 0.3239, 0.6403, 0.8134], ["O", 0.5382, 0.0664, 0.826], ["B", 0.6473, 0.8783, 0.6678], ["O", 0.9488, 0.1584, 0.8242], ["B", 0.8175, 0.8458, 0.473], ["O", 0.4681, 0.2395, 0.5923], ["O", 0.2755, 0.8196, 0.7012], ["O", 0.6743, 0.685, 0.5769], ["O", 0.7172, 0.3935, 0.87], ["O", 0.8806, 0.425, 0.983], ["O", 0.4813, 0.9331, 0.4567], ["O", 0.2776, 0.5362, 0.4994], ["B", 0.9795, 0.7236, 0.7052], ["O", 0.4682, 0.8918, 0.8515], ["O", 0.6434, 0.2269, 0.9036], ["B", 0.1268, 0.6444, 0.8347], ["O", 0.0824, 0.9364, 0.4743], ["B", 0.455, 0.6349, 0.6263], ["B", 0.0894, 0.6192, 0.4799], ["B", 0.7037, 0.3382, 0.654], ["O", 0.658, 0.5036, 0.4761], ["O", 0.684, 0.5131, 0.956], ["O", 0.1668, 0.7537, 0.7559], ["O", 0.8792, 0.8712, 0.4396], ["O", 0.2247, 0.0669, 0.58], ["O", 0.5916, 0.0902, 0.5705], ["O", 0.5378, 0.7418, 0.8097], ["B", 0.0016, 0.5033, 0.8739], ["O", 0.6461, 0.387, 0.6848], ["O", 0.972, 0.419, 0.8473], ["O", 0.836, 0.162, 0.7674], ["O", 0.026, 0.5769, 0.5881], ["O", 0.4043, 0.5967, 0.788], ["O", 0.8491, 0.7857, 0.5685], ["B", 0.5061, 0.168, 0.5629], ["O", 0.0591, 0.2248, 0.5758], ["O", 0.0285, 0.3005, 0.9505], ["B", 0.2277, 0.9534, 0.5692], ["O", 0.9299, 0.9989, 0.9419], ["O", 0.9296, 0.3322, 0.7857], ["B", 0.0698, 0.4686, 0.6581], ["O", 0.8127, 0.8744, 0.9807], ["O", 0.3818, 0.8497, 0.9845], ["B", 0.2091, 0.576, 0.5298], ["O", 0.4119, 0.3912, 0.8803], ["O", 0.9654, 0.5307, 0.7889], ["O", 0.3525, 0.2526, 0.7482], ["O", 0.5232, 0.5681, 0.6028], ["O", 0.1344, 0.1958, 0.8517], ["O", 0.4226, 0.3928, 0.51], ["O", 0.0273, 0.5207, 0.476], ["O", 0.7319, 0.4845, 0.8093], ["O", 0.607, 0.9853, 0.5095], ["B", 0.7263, 0.31, 0.8975], ["O", 0.4608, 0.6311, 0.667], ["Si", 0.9225, 0.3841, 0.9395], ["O", 0.4189, 0.5094, 0.4525], ["O", 0.3328, 0.7332, 0.5439], ["O", 0.1234, 0.648, 0.5171], ["O", 0.1129, 0.6787, 0.4459], ["O", 0.0627, 0.5985, 0.8644], ["O", 0.2218, 0.5858, 0.8204], ["O", 0.2534, 0.2675, 0.5417], ["Si", 0.3611, 0.2672, 0.5114], ["B", 0.6426, 0.0099, 0.5468], ["B", 0.2219, 0.1927, 0.8789], ["B", 0.4963, 0.734, 0.6825], ["B", 0.5291, 0.3711, 0.6871], ["O", 0.4127, 0.2267, 0.9963], ["B", 0.2505, 0.193, 0.745], ["O", 0.9804, 0.6368, 0.7317], ["O", 0.6554, 0.0994, 0.7419], ["O", 0.3461, 0.7406, 0.8337], ["O", 0.1028, 0.7536, 0.8218], ["B", 0.1529, 0.8098, 0.7909], ["O", 0.9667, 0.4894, 0.9122], ["O", 0.6439, 0.2937, 0.6222], ["Si", 0.5496, 0.5532, 0.9527], ["O", 0.9204, 0.9714, 0.6712], ["O", 0.2171, 0.5327, 0.567], ["O", 0.1595, 0.1511, 0.9866], ["O", 0.0783, 0.3979, 0.6898], ["B", 0.5654, 0.1795, 0.82], ["O", 0.2857, 0.877, 0.5921], ["B", 0.1229, 0.9853, 0.5075], ["O", 0.3301, 0.21, 0.864], ["B", 0.8682, 0.2557, 0.6263], ["B", 0.4521, 0.794, 0.8311], ["O", 0.9005, 0.3607, 0.4493], ["O", 0.882, 0.7747, 0.6915], ["O", 0.57, 0.7946, 0.6586], ["O", 0.9701, 0.5316, 0.6534], ["O", 0.1582, 0.2422, 0.7256], ["B", 0.1996, 0.1112, 0.9507], ["O", 0.7947, 0.5805, 0.7519], ["O", 0.7977, 0.4425, 0.5198], ["O", 0.723, 0.7752, 0.4686], ["B", 0.7073, 0.5518, 0.7769], ["B", 0.9117, 0.8949, 0.9598], ["B", 0.3512, 0.8082, 0.5128], ["O", 0.3053, 0.7925, 0.4771], ["O", 0.8193, 0.3254, 0.6542], ["B", 0.7195, 0.1567, 0.7693], ["B", 0.3653, 0.3543, 0.7277], ["O", 0.1852, 0.9227, 0.7943], ["O", 0.9975, 0.8156, 0.9589], ["O", 0.1741, 0.9153, 0.5353], ["B", 0.684, 0.0543, 0.7065], ["O", 0.7674, 0.1038, 0.6838], ["B", 0.3736, 0.479, 0.4886], ["B", 0.6656, 0.4552, 0.8409], ["O", 0.2058, 0.176, 0.9178], ["O", 0.7411, 0.2524, 0.4807], ["B", 0.6901, 0.4876, 0.5143]]}, "definitions": "The barrier for holes is the channel's valence edge less the insulator's, and that for electrons is the insulator's conduction edge less the channel's. By our own rule, the glass's valence edge passes over one filled level for every 20 anions, which in oxides usually puts it 0.2 to 0.7 eV under the highest, and with nitrogen can put it further. Its conduction edge passes over up to as many empty levels that are spread over fewer than ten atoms.", "notes_on_the_results": {"caveats": ["The channel has next to no gap in this calculation, and any that the real one has would lower the barrier for electrons."]}, "run_times": ["r²SCAN and HSE06 on the channel's crystal in our DFT code (8 atoms): 55 s on 16 vCPUs (Intel Xeon).", "melt, quench and vibrations of the glass with PET-MAD, 6 runs (130 atoms): 2,673 to 3,858 s each on 4 vCPUs (AMD EPYC).", "r²SCAN relaxation of the glass in our DFT code, 6 runs (130 atoms): 301 to 851 s each on 16 vCPUs (AMD EPYC).", "levels of the glass in our DFT code, once with HSE06 and twice with dielectric-dependent PBE0, 6 runs (130 atoms): 257 to 444 s each on 16 vCPUs (AMD EPYC).", "melt and quench of the insulator on the channel with PET-MAD, 10 runs (267 atoms): 595 to 1,509 s each on 16 vCPUs (AMD EPYC, Intel Xeon).", "r²SCAN relaxation of the stack in our DFT code, 10 runs (267 atoms): 287 to 730 s each on 16 vCPUs (AMD EPYC, Intel Xeon)."]}